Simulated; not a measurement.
{"formula": "Co2FeV3(PO4)6", "space_group": "P1", "property": "Bader charges", "method": {"name": "r²SCAN+U (U = 2.3 eV on Co, 2.5 eV on Fe and 1 eV on V), with Bader's analysis of the density", "program": "our DFT code", "known_error": "In our tests on over 100 crystals, our DFT code's and VASP's mean charges of an element differed by 0.01 e in the median, and by about 0.3 e at most, in perchlorates, where our DFT code's match a calculation with all the electrons."}, "notes": ["Sites are numbered by element in the order of the structure's list, and are given only where an element's atoms differ by 0.05 e or more.", "A Bader charge is not an oxidation state: in a salt it's usually smaller, and in an alloy it also counts how the atoms share the space.", "Our own script averages the atoms' charges, and gives any maximum of the density on a bond between two like atoms of a non-metal or metalloid to those atoms.", "The remaining notes are on the crystal's structure and ground state.", "In our tests on oxides, the gap in r²SCAN with a U missed measured ones by 0.5 eV on average, and was about as often too wide as too narrow.", "r²SCAN+U can choose the wrong magnetic order, or give one to a crystal that really has none.", "With a U, an order of the d orbitals can distort a crystal far more than it really does."], "caution": "The crystal's structure or ground state is in some doubt; see the notes after the results.", "structure": {"cell": {"a": 8.396, "b": 8.411, "c": 8.417, "alpha": 60.92, "beta": 60.94, "gamma": 60.93}, "sites": [["Co", "1a", 0, 0, 0], ["Co", "1a", 0.4997, 0.4998, 0.4987], ["Fe", "1a", 0.3571, 0.3569, 0.3563], ["V", "1a", 0.1433, 0.1432, 0.1442], ["V", "1a", 0.6393, 0.6426, 0.6404], ["V", "1a", 0.8562, 0.8559, 0.8563], ["P", "1a", 0.0424, 0.7502, 0.4576], ["P", "1a", 0.2492, 0.5439, 0.9569], ["P", "1a", 0.4563, 0.0434, 0.7502], ["P", "1a", 0.5436, 0.9565, 0.2485], ["P", "1a", 0.7508, 0.4569, 0.044], ["P", "1a", 0.9569, 0.2497, 0.5437], ["O", "1a", 0.0046, 0.1795, 0.3826], ["O", "1a", 0.0612, 0.9142, 0.2594], ["O", "1a", 0.0855, 0.7416, 0.937], ["O", "1a", 0.1133, 0.3138, 0.5089], ["O", "1a", 0.1803, 0.3825, 0.0033], ["O", "1a", 0.239, 0.591, 0.4488], ["O", "1a", 0.2575, 0.0619, 0.914], ["O", "1a", 0.3128, 0.5102, 0.113], ["O", "1a", 0.3823, 0.0037, 0.1776], ["O", "1a", 0.4088, 0.5546, 0.7593], ["O", "1a", 0.4481, 0.2387, 0.5906], ["O", "1a", 0.4919, 0.885, 0.688], ["O", "1a", 0.5072, 0.1139, 0.3116], ["O", "1a", 0.5529, 0.7601, 0.4066], ["O", "1a", 0.5918, 0.447, 0.2407], ["O", "1a", 0.6161, 0.9959, 0.8225], ["O", "1a", 0.6915, 0.4907, 0.8854], ["O", "1a", 0.7418, 0.9389, 0.0847], ["O", "1a", 0.7596, 0.4093, 0.5529], ["O", "1a", 0.8218, 0.6176, 0.9972], ["O", "1a", 0.8836, 0.6892, 0.4917], ["O", "1a", 0.915, 0.2582, 0.0654], ["O", "1a", 0.9384, 0.0856, 0.7411], ["O", "1a", 0.9946, 0.8224, 0.6173]], "relaxed_in": "r²SCAN+U (U = 2.3 eV on Co, 2.5 eV on Fe and 1 eV on V)", "starting_structure": "a calculated one from the Alexandria database"}, "values": {"mean_charges_e": {"Co": 1.52, "Fe": 2.07, "V": 2.24, "P": 3.9, "O": -1.47}, "charges_of_unlike_sites_e": {"V1": 2.32, "V2": 2.1, "V3": 2.31, "O1": -1.42, "O2": -1.46, "O3": -1.46, "O4": -1.5, "O5": -1.43, "O6": -1.5, "O7": -1.46, "O8": -1.5, "O9": -1.41, "O10": -1.49, "O11": -1.51, "O12": -1.49, "O13": -1.5, "O14": -1.5, "O15": -1.5, "O16": -1.42, "O17": -1.51, "O18": -1.46, "O19": -1.5, "O20": -1.41, "O21": -1.49, "O22": -1.45, "O23": -1.46, "O24": -1.42}, "mean_basin_volumes_Å3": {"Co": 10.7, "Fe": 7.4, "V": 7.1, "P": 2.8, "O": 14.9}}, "ground_state": {"method": "r²SCAN+U", "program": "our DFT code", "energy_above_hull_meV_per_atom": 12, "magnetic_order": "ferrimagnetic", "kind_of_order_is_decided_in_this_method": false}, "notes_on_the_results": {"notes": ["The remaining notes are on the crystal's structure and ground state.", "The crystal's structure is within 0.1 Å of space group R3.", "The crystal's relaxation began in space group R3 with 36 atoms in the primitive cell, and didn't keep that symmetry.", "The magnetic order is undecided, since the lowest states are too close to rank with confidence.", "The gap depends on the order: in r²SCAN+U and on the same k-points, another state, with opposed spins and no net moment, has a gap that is 0.07 eV wider."]}, "run_times": {"this_property": ["Our DFT code, r²SCAN+U single point with Bader charges (36 atoms, 180 k-points, spin-polarised): 6.3 min on 16 vCPUs (AMD EPYC)."]}}